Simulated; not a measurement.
{"material": "amorphous SiO₂/largely crystalline HfO₂ with an oxide layer of 75% B and 25% Ti", "family": "dipole layers between amorphous silica and largely crystalline hafnia", "design": {"dopant": "B", "codopant": "Ti", "share": 25}, "added_cations_1e14_per_cm2": {"B": 5.44, "Ti": 1.81}, "method": "Learned potentials made this structure. NEP89 quenched the two films, and PET-MAD relaxed them, and then, with every mass set to 25 u, melted the middle of the stack at 5000 K, held it at 3200 K for 4.5 ps, cooled it to 1400 K in 9 ps and then to 100 K, and relaxed it. r²SCAN at 500 eV (PAW, Γ point, dipole correction) then relaxed it for up to 12 steps, towards 0.12 eV/Å. Atoms tagged 0 stayed where the potentials put them, and those tagged 2 moved as one body. The undoped stacks' and crystalline oxides' values were calculated beforehand in the DFT code, with the same PAW files. A threshold shift is the vacuum step of a blank, which is the same stack with a layer of HfO₂, less this stack's.", "check_against_measurements": "This method missed its check: for six elements, differences between mean shifts were 0.32 V off, where 0.25 was allowed and predicting no change gives 0.44. That supports a large change's direction, and not its size. The other quantities are unchecked. No measured shift was compared for B. Measured with Ti alone, in other stacks: about +0.25 V for 1 nm of its oxide (Maeng et al., Applied Physics Letters 96, 082905, 2010).", "limits": "There is no silicon channel, gate metal or fixed charge, and the layer was put at the interface by hand. The potentials have no explicit long-range electrostatics. PET-MAD's energies favour large dipoles more than r²SCAN's do, so it probably exaggerates differences between layers. The slab's free faces can set its gap. The melt's height is fixed by an assumed volume for each oxide, which the added thickness mostly repeats.", "note": "This is one small glass. Its step scatters from glass to glass by 0.6 to 1.2 V, depending on the layer, so only the mean of many is a prediction. A state's shares are as the DFT code divides it among the atoms, and another division would give other shares.", "zero_of_the_shifts": "The blank only adds HfO₂ to HfO₂, which should shift nothing, yet its vacuum step lies 0.26 ± 0.05 V from that of the stack with no layer, for an unknown cause. So the zero of these shifts is unsure by about that much, and those from the blank were mostly more negative than the measured ones. This layer's mean shift is negative from the blank and positive from the stack with no layer, so the calculation doesn't show which way it moves a threshold.", "threshold_shift_of_all_cells_V": {"mean": -0.088, "standard_error": 0.072, "cells": 128, "mean_from_the_stack_with_no_layer": 0.177}, "r2SCAN": {"vacuum_step_hafnia_less_silica_eV": -2.186, "slab_gap_eV": 3.612, "highest_filled_state_shares": {"Si": 0.03, "O": 0.94, "Hf": 0.0, "B": 0.03, "Ti": 0.0}, "lowest_empty_state_shares": {"Si": 0.0, "O": 0.21, "Hf": 0.04, "B": 0.01, "Ti": 0.74}, "threshold_shift_V": 0.345, "largest_force_left_eV_per_angstrom": 0.084, "dopants": {"B": {"effective_coordination_number": 2.8, "oxygen_bond_angstrom": 1.347, "share_of_its_oxygens_on_Si": 0.15, "share_of_its_oxygens_on_Hf": 0.38}, "Ti": {"effective_coordination_number": 4.29, "oxygen_bond_angstrom": 1.892, "share_of_its_oxygens_on_Si": 0.27, "share_of_its_oxygens_on_Hf": 0.64}}, "Si_O_Si_bridges": 45, "oxygens_on_one_Si": 6, "O_O_bonds": 0}, "structure_from_the_learned_potentials": {"cell_angstrom": [10.5, 10.5, 29.0], "elements": "Si O O O O Si Si O O O Si O Si O O Si Si O Si Si O O O O O O O Si O O Si O O O O O O O Si O Si Si O O Si O Si O O O O Si O O O O Si O O O Si O O Si O O Si O O Si Si Si O O O O Hf O O Hf Hf O O O O O Hf O O O O O Hf O O O Hf O O O O O O Hf O O Hf Hf Hf O O O O O Hf O O Hf Hf Hf O O Hf O O Hf O O O O Hf Hf O O Hf O Hf O Hf Hf O Hf Hf O B O O O O B O B O Ti B B B O O O O Ti O O O", "tags": "111110100100100011010101010011010011110010011010100100100001111001011011112111211211121112121122212211112122121221111112222221212122112222122222111111111111111111111", "positions_angstrom": [[8.76, 2.884, 12.784], [4.652, 8.136, 12.232], [2.21, 8.369, 11.115], [6.273, 5.218, 11.107], [5.018, 6.321, 15.571], [1.683, 9.349, 6.141], [9.136, 6.877, 9.833], [3.358, 4.165, 8.737], [4.925, 0.256, 5.898], [8.28, 8.201, 10.022], [9.61, 0.079, 6.325], [5.833, 0.377, 8.365], [3.406, 2.422, 11.791], [0.012, 7.313, 9.017], [5.95, 8.423, 5.569], [5.747, 9.278, 8.635], [8.145, 1.773, 10.181], [2.42, 3.618, 12.197], [7.364, 8.308, 6.413], [6.108, 1.743, 12.162], [2.105, 6.207, 7.984], [0.507, 5.278, 12.975], [8.967, 1.576, 6.147], [1.978, 2.777, 14.975], [4.511, 8.769, 7.69], [5.601, 9.099, 10.192], [7.072, 8.589, 7.996], [4.584, 9.181, 6.096], [8.504, 0.227, 10.46], [2.977, 1.146, 12.635], [1.116, 0.447, 8.446], [4.892, 2.777, 12.331], [8.209, 4.13, 6.837], [3.106, 8.949, 5.418], [7.352, 9.001, 12.217], [2.893, 6.215, 12.491], [6.615, 1.96, 10.641], [5.519, 0.23, 12.342], [8.014, 2.541, 7.069], [8.266, 6.064, 8.738], [8.565, 9.281, 11.143], [0.682, 6.831, 7.612], [0.907, 7.991, 6.534], [9.986, 2.483, 13.762], [5.783, 9.232, 11.79], [1.533, 2.036, 8.431], [0.326, 2.768, 15.122], [8.243, 2.182, 8.641], [1.519, 5.22, 10.43], [2.145, 10.183, 7.453], [6.48, 2.259, 6.661], [1.091, 9.511, 11.352], [10.131, 0.107, 7.883], [10.202, 5.732, 6.957], [7.388, 2.059, 13.129], [7.892, 6.78, 6.244], [8.597, 5.654, 7.188], [3.987, 2.076, 7.471], [8.492, 9.428, 6.006], [9.308, 6.291, 11.361], [1.807, 5.085, 12.042], [3.72, 6.536, 10.057], [9.109, 2.616, 11.207], [5.31, 1.259, 7.102], [0.48, 10.253, 5.447], [3.428, 2.078, 10.196], [3.064, 2.584, 8.669], [1.157, 10.454, 10.014], [1.342, 10.063, 12.855], [2.675, 5.5, 9.304], [3.427, 7.352, 11.453], [9.45, 5.756, 12.915], [3.566, 7.842, 19.575], [5.45, 9.086, 18.706], [1.953, 9.226, 21.768], [6.375, 0.617, 17.357], [7.374, 9.332, 18.036], [6.056, 5.845, 13.539], [8.952, 9.226, 21.767], [3.485, 9.253, 18.014], [1.867, 6.709, 19.43], [3.703, 8.9, 23.581], [3.908, 2.601, 19.502], [5.397, 5.648, 18.271], [0.27, 0.108, 19.94], [1.949, 1.253, 21.567], [0.24, 4.061, 18.011], [0.172, 5.329, 19.84], [3.538, 5.321, 19.993], [5.452, 3.974, 21.767], [5.377, 1.787, 15.478], [8.953, 3.978, 21.77], [5.45, 7.111, 19.593], [9.0, 0.136, 18.045], [3.702, 1.207, 23.521], [0.201, 6.459, 23.532], [3.704, 10.338, 22.05], [8.838, 3.116, 18.038], [7.202, 6.458, 23.526], [1.953, 3.977, 21.765], [0.14, 7.929, 19.766], [1.756, 8.133, 17.858], [3.606, 0.086, 19.857], [5.44, 1.144, 19.404], [0.205, 3.648, 23.58], [7.231, 0.128, 19.899], [5.452, 7.753, 23.157], [0.201, 10.34, 22.052], [7.169, 4.294, 18.131], [7.201, 3.648, 23.582], [0.25, 2.591, 19.503], [0.201, 8.901, 23.58], [8.95, 1.254, 21.57], [1.783, 0.154, 17.85], [3.711, 4.245, 18.32], [7.36, 5.147, 16.135], [5.226, 4.049, 14.816], [8.853, 1.611, 19.414], [9.03, 6.724, 19.46], [8.952, 7.754, 23.158], [8.953, 6.505, 21.573], [3.704, 6.457, 23.529], [5.452, 2.502, 23.156], [5.45, 1.253, 21.57], [0.202, 1.207, 23.523], [2.0, 1.513, 19.427], [7.2, 8.899, 23.581], [6.84, 2.62, 19.369], [5.45, 6.501, 21.573], [0.31, 1.392, 16.052], [8.952, 2.502, 23.156], [1.951, 7.755, 23.161], [7.374, 7.898, 19.532], [7.417, 5.317, 19.882], [0.203, 5.092, 22.058], [5.453, 9.224, 21.765], [3.703, 5.091, 22.056], [7.203, 1.206, 23.528], [0.166, 9.37, 18.328], [7.203, 5.09, 22.055], [1.951, 6.505, 21.576], [1.952, 2.502, 23.153], [7.204, 10.34, 22.054], [3.702, 3.648, 23.581], [5.39, 7.523, 16.122], [9.094, 5.629, 17.753], [2.569, 0.166, 14.782], [10.075, 8.994, 11.623], [9.087, 8.132, 17.564], [2.311, 0.303, 13.442], [1.992, 5.338, 17.937], [6.178, 5.437, 12.302], [4.403, 8.368, 16.473], [8.382, 6.526, 16.077], [5.478, 5.388, 14.714], [5.299, 0.992, 16.605], [5.325, 3.123, 15.788], [10.411, 4.042, 16.002], [5.34, 3.432, 17.15], [9.07, 6.593, 14.305], [6.768, 7.821, 16.404], [2.165, 1.347, 16.116], [4.07, 0.714, 17.152], [8.483, 4.456, 13.016], [2.117, 2.834, 17.744]]}, "structure_after_r2SCAN": {"cell_angstrom": [10.5, 10.5, 29.0], "elements": "Si O O O O Si Si O O O Si O Si O O Si Si O Si Si O O O O O O O Si O O Si O O O O O O O Si O Si Si O O Si O Si O O O O Si O O O O Si O O O Si O O Si O O Si O O Si Si Si O O O O Hf O O Hf Hf O O O O O Hf O O O O O Hf O O O Hf O O O O O O Hf O O Hf Hf Hf O O O O O Hf O O Hf Hf Hf O O Hf O O Hf O O O O Hf Hf O O Hf O Hf O Hf Hf O Hf Hf O B O O O O B O B O Ti B B B O O O O Ti O O O", "tags": "111110100100100011010101010011010011110010011010100100100001111001011011112111211211121112121122212211112122121221111112222221212122112222122222111111111111111111111", "positions_angstrom": [[8.698, 2.891, 12.678], [4.622, 8.122, 12.221], [2.194, 8.3, 11.029], [6.447, 4.801, 10.808], [5.01, 6.498, 15.062], [1.683, 9.349, 6.141], [9.135, 6.884, 9.802], [3.358, 4.165, 8.737], [4.925, 0.256, 5.898], [8.265, 8.192, 10.026], [9.61, 0.079, 6.325], [5.833, 0.377, 8.365], [3.391, 2.379, 11.724], [0.012, 7.313, 9.017], [5.95, 8.423, 5.569], [5.747, 9.278, 8.635], [8.094, 1.734, 10.149], [2.422, 3.592, 12.097], [7.364, 8.308, 6.413], [6.069, 1.676, 12.144], [2.105, 6.207, 7.984], [0.495, 5.201, 12.92], [8.967, 1.576, 6.147], [1.975, 2.778, 14.653], [4.511, 8.769, 7.69], [5.599, 9.1, 10.195], [7.072, 8.589, 7.996], [4.584, 9.181, 6.096], [8.554, 0.223, 10.477], [2.901, 1.073, 12.472], [1.116, 0.447, 8.446], [4.861, 2.718, 12.295], [8.209, 4.13, 6.837], [3.106, 8.949, 5.418], [7.342, 8.995, 12.21], [2.872, 6.189, 12.487], [6.558, 1.8, 10.615], [5.484, 0.176, 12.406], [8.014, 2.541, 7.069], [8.266, 6.064, 8.738], [8.565, 9.27, 11.142], [0.682, 6.831, 7.612], [0.907, 7.991, 6.534], [9.976, 2.396, 13.526], [5.767, 9.207, 11.792], [1.533, 2.036, 8.431], [0.331, 2.766, 14.835], [8.243, 2.182, 8.641], [1.498, 5.244, 10.405], [2.145, 10.183, 7.453], [6.48, 2.259, 6.661], [1.089, 9.446, 11.313], [10.131, 0.107, 7.883], [10.202, 5.732, 6.957], [7.351, 2.061, 13.082], [7.892, 6.78, 6.244], [8.597, 5.654, 7.188], [3.987, 2.076, 7.471], [8.492, 9.428, 6.006], [9.309, 6.248, 11.293], [1.806, 5.058, 12.0], [3.763, 6.478, 10.078], [9.008, 2.683, 11.106], [5.31, 1.259, 7.102], [0.48, 10.253, 5.447], [3.468, 2.03, 10.146], [3.064, 2.584, 8.669], [1.153, 10.433, 10.012], [1.397, 9.904, 12.847], [2.675, 5.5, 9.304], [3.414, 7.321, 11.444], [9.462, 5.725, 12.818], [3.536, 7.9, 19.141], [5.415, 9.184, 18.301], [1.905, 9.278, 21.354], [6.421, 0.65, 16.816], [7.334, 9.41, 17.594], [6.038, 5.818, 13.08], [8.904, 9.278, 21.353], [3.46, 9.306, 17.594], [1.832, 6.771, 19.01], [3.656, 8.952, 23.167], [3.868, 2.665, 19.143], [5.337, 5.737, 17.866], [0.249, 0.141, 19.534], [1.901, 1.305, 21.153], [0.194, 4.111, 17.65], [0.134, 5.386, 19.446], [3.492, 5.39, 19.594], [5.404, 4.026, 21.353], [5.223, 1.886, 15.093], [8.905, 4.03, 21.356], [5.427, 7.189, 19.19], [8.97, 0.187, 17.653], [3.654, 1.259, 23.107], [0.153, 6.511, 23.118], [3.656, 10.391, 21.636], [8.791, 3.173, 17.639], [7.155, 6.51, 23.112], [1.906, 4.03, 21.352], [0.097, 7.986, 19.342], [1.723, 8.183, 17.443], [3.561, 0.132, 19.48], [5.37, 1.187, 18.982], [0.157, 3.7, 23.166], [7.179, 0.191, 19.477], [5.404, 7.806, 22.743], [0.154, 10.393, 21.638], [7.13, 4.355, 17.726], [7.153, 3.7, 23.168], [0.195, 2.628, 19.106], [0.154, 8.954, 23.166], [8.902, 1.306, 21.156], [1.793, 0.202, 17.495], [3.678, 4.305, 17.95], [7.283, 5.263, 15.796], [5.102, 4.179, 14.487], [8.778, 1.665, 19.001], [8.987, 6.787, 19.069], [8.904, 7.806, 22.744], [8.906, 6.557, 21.159], [3.656, 6.51, 23.115], [5.404, 2.554, 22.742], [5.402, 1.305, 21.157], [0.154, 1.26, 23.109], [1.961, 1.564, 19.064], [7.153, 8.951, 23.167], [6.784, 2.656, 18.933], [5.402, 6.553, 21.159], [0.344, 1.433, 15.81], [8.904, 2.555, 22.742], [1.904, 7.807, 22.747], [7.341, 7.966, 19.102], [7.359, 5.382, 19.473], [0.155, 5.145, 21.644], [5.405, 9.276, 21.351], [3.655, 5.144, 21.642], [7.155, 1.259, 23.114], [0.14, 9.43, 17.908], [7.155, 5.142, 21.641], [1.903, 6.557, 21.162], [1.905, 2.555, 22.739], [7.156, 10.393, 21.64], [3.654, 3.701, 23.167], [5.364, 7.661, 15.674], [9.067, 5.677, 17.38], [2.693, 0.149, 14.672], [10.07, 8.956, 11.618], [9.048, 8.177, 17.139], [2.353, 0.214, 13.346], [1.962, 5.387, 17.541], [6.252, 5.218, 11.934], [4.382, 8.509, 16.029], [8.326, 6.657, 15.778], [5.431, 5.488, 14.28], [5.288, 1.073, 16.211], [5.227, 3.22, 15.414], [10.418, 4.071, 15.658], [5.305, 3.487, 16.779], [9.094, 6.694, 14.101], [6.725, 7.937, 16.009], [2.213, 1.439, 15.87], [4.124, 0.846, 16.925], [8.474, 4.453, 13.007], [2.101, 2.891, 17.398]]}, "run_times": ["melt and quench of 2 cells with the learned potential PET-MAD, 64 runs (165 atoms): 2,406 to 5,073 s each on 4 vCPUs (AMD EPYC, Intel Xeon).", "r²SCAN relaxation, 128 runs (165 atoms): 118 to 1,093 s each on 16 vCPUs (AMD EPYC, Intel Xeon).", "HSE06 single point, 4 runs (165 atoms): 463 to 652 s each on 16 vCPUs (AMD EPYC, Intel Xeon)."]}